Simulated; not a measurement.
{"material": "amorphous Si₇₇Ca₂₃ oxynitride with 77% N", "family": "silicate glasses and oxynitrides", "design": {"base": "Si", "second": "Ca", "second_percent": 23, "third": null, "third_percent": 0, "fourth": null, "fourth_percent": 0, "nitrogen": 77}, "nominal_atomic_percent": {"Ca": 10.1, "N": 43.2, "O": 12.9, "Si": 33.8}, "method": "The learned potential PET-MAD-S 1.6 cooled 6 melts of about 99 atoms (starting temperature 3400 to 4300 K) at 75 to 94 K/ps, with its pressure corrected to DFT's, to 45% of their starting temperature, and then to 300 K in a few ps. r²SCAN+rVV10 then relaxed each glass's atoms and volume at 0 K. Springs kept the hot anions from pairing. So fast a quench leaves more disorder than a real glass has, and the composition may really crystallise or unmix. VASP then calculated the cells in r²SCAN+rVV10 at one k-point, without spin. A cell counts as relaxed if no force is over 0.15 eV/Å. A learned potential proposes how the ions follow a strain or a field, and directions in which it slides are pinned. That can leave one cell's modulus a fifth too high. The moduli are Voigt's averages, an upper bound. Neighbours are counted within 1.32 times the cation's usual distance to its three nearest anions, and their means are over the cations. The mean bond length averages each kind of bond's median. The formation energy is from the elements' crystals and molecules, whose runs had their own cutoff and k-meshes, with no correction. The electrons' responses are plain r²SCAN's. The spectrum is of independent electrons on a finer mesh, with the empty bands raised by HSE06's shift. Tauc's line is fitted where α is 30,000 to 200,000 per cm, and no gap is given where it ends well below the cells' lowest transitions. The index is at 633 nm, from ε∞ in a finite field, with that spectrum's dispersion.", "check_against_measurements": {"summary": "Against measurements on dense films and bulk glasses of oxides and oxynitrides, this method's mean error, and its root-mean-square error in a change, were: density 1% low and 5% (45 cases); Young's modulus 18% low and 21% (29 cases); index 1% high and 3% (34 cases); dielectric constant κ 3% low and 37% (76 cases); Tauc gap 13% low and 23% (31 cases, and 1 with no value). Over amorphous materials of all sorts, they were 1% high and 2% for 50 bond lengths, and 1% high and 13% for 53 coordination numbers. No formation energy or thermal conductivity was compared.", "properties": {"density": {"bar": "met", "least_change_taken_as_resolved": "12%"}, "Young's modulus": {"bar": "missed, with an error in a change of 21% (23% among films), against a bar of 11% and 64% for predicting no change", "least_change_taken_as_resolved": "26%"}, "refractive index": {"bar": "missed, with an error in a change of 4.1% among films, against a bar of 3.5% and 19% for predicting no change", "least_change_taken_as_resolved": "7%"}, "dielectric constant κ": {"bar": "missed, with an error in a change of 37% (45% among films), against a bar of 15% and 90% for predicting no change", "least_change_taken_as_resolved": "45%"}, "Tauc gap": {"bar": "missed, with an error in a change of 23%, against a bar of 9% and 39% for predicting no change", "least_change_taken_as_resolved": "26%"}, "mean bond length": {"bar": "missed, with an error in a change of 2.7% among films, against a bar of 2% and 22% for predicting no change", "least_change_taken_as_resolved": "4%"}, "mean coordination number": {"bar": "missed, with an error in a change of 13% (15% among films), against a bar of 10% and 69% for predicting no change", "least_change_taken_as_resolved": "17%"}}}, "density_g_per_cm3": {"mean": 2.961, "standard_error": 0.025, "cells": 6}, "youngs_modulus_gpa": {"mean": 159.792, "standard_error": 6.559, "cells": 6}, "refractive_index": {"mean": 1.946, "standard_error": 0.008, "cells": 4}, "static_dielectric_constant": {"mean": 10.497, "standard_error": 0.588, "cells": 4}, "tauc_gap_ev": {"mean": 4.833, "standard_error": 0.018, "cells": 4}, "mean_coordination": {"mean": 4.488, "standard_error": 0.026, "cells": 6}, "mean_bond_length_angstrom": {"mean": 1.966, "standard_error": 0.006, "cells": 6}, "formation_energy_ev_per_atom": {"mean": -1.618, "standard_error": 0.009, "cells": 6}, "reuss_lower_bound_on_youngs_modulus_gpa": 149.256, "neighbours": {"Ca": {"N": {"number": 4.117, "median_distance_angstrom": 2.525}, "O": {"number": 2.0, "median_distance_angstrom": 2.399}}, "N": {"Ca": {"number": 0.965, "median_distance_angstrom": 2.525}, "Si": {"number": 2.625, "median_distance_angstrom": 1.739}}, "O": {"Ca": {"number": 1.579, "median_distance_angstrom": 2.399}, "Si": {"number": 1.684, "median_distance_angstrom": 1.672}}, "Si": {"N": {"number": 3.36, "median_distance_angstrom": 1.739}, "O": {"number": 0.64, "median_distance_angstrom": 1.672}}}, "spectrum": {"note": "Near and below the gap it includes the defect states that so fast a quench leaves.", "photon_energy_ev": [3.8, 4.3, 4.8, 5.3, 5.8, 6.3, 6.8, 7.3, 7.8], "epsilon_2": [0.0, 0.005, 0.041, 0.198, 0.548, 1.155, 1.921, 2.595, 3.209]}, "notes_on_the_results": {"remarks": ["HSE06's highest filled and lowest empty levels at Γ, which may be a defect's, lie 4.40, 4.42, 4.24, 4.30 eV apart in the cells. It puts the six levels on each side of the gap 0.96 eV further apart, on average, than r²SCAN does.", "Tauc's line is fitted to the cells' mean r²SCAN spectrum of independent electrons, raised by that much, where α is 30,000 to 200,000 cm⁻¹. α first reaches 10,000 cm⁻¹ at 5.05 eV and 100,000 cm⁻¹ at 6.05 eV.", "The cells' own indices are 1.929, 1.967, 1.939, 1.947, and those cells' mean density is 2.971 g/cm³."]}, "run_times": ["melt and quench on the learned potential PET-MAD-S 1.6 (with VASP's single points, to correct its pressure), 6 runs (98 to 100 atoms): 5,910 to 9,166 s each on 4 vCPUs (AMD EPYC).", "r²SCAN+rVV10 relaxation in VASP, 6 runs (98 to 100 atoms): 318 to 1,399 s each on 16 vCPUs (AMD EPYC).", "r²SCAN response to a field in VASP, 4 runs (98 to 100 atoms): 825 to 1,577 s each on 16 vCPUs (AMD EPYC, Intel Xeon).", "r²SCAN+rVV10 force constants in VASP, 4 runs (98 to 100 atoms): 521 to 754 s each on 16 vCPUs (AMD EPYC, Intel Xeon).", "r²SCAN+rVV10 elastic constants in VASP, 6 runs (98 to 100 atoms): 565 to 1,068 s each on 16 vCPUs (AMD EPYC, Intel Xeon).", "HSE06 levels in VASP, 4 runs (98 to 100 atoms): 97 to 161 s each on 16 vCPUs (AMD EPYC, Intel Xeon).", "r²SCAN optical spectrum in VASP, 4 runs (98 to 100 atoms): 511 to 662 s each on 16 vCPUs (AMD EPYC, Intel Xeon)."]}